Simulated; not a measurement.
{"formula": "Zr5Al", "space_group": "P-62m", "property": "optical response and colour of a metal", "method": {"name": "r²SCAN", "program": "dft", "known_error": "In our tests on 21 metals, its reflectance near 633 nm missed the measured one by 4 percentage points in the median, but by 19 to 28 in copper, TiN and AuAl₂, and in an earlier test by 38 in VN."}, "notes": ["The spectrum is that of independent particles, without local fields or spin–orbit coupling. The free electrons' damping isn't calculated, but taken as 0.1 eV. The transitions between bands are smeared by 0.1 eV, and their lifetimes, which would smooth peaks and dips, are left out.", "A reflectance is a flat surface's at normal incidence, and the colour is that of its mirror reflection in daylight. They and ε are means over polarisations. The film is free-standing and has that mean ε, and the sunlight is AM1.5G. The sphere is far smaller than the wavelength, and a value for a range is a mean over photon energy.", "The lowest plasmon is taken as the first energy at which ε₁ rises through zero with an ε₂ under 2, or under 5 if that zero is sharp. The strongest peak of energy loss can lie far higher. Over 8 eV ε₁ often grazes zero, so the plasmon can be many eV wide, and another zero could have counted. Its energy hasn't been tested against measurement."], "caution": "The crystal's structure or ground state is in some doubt; see the notes after the results.", "values": {"unscreened_plasma_energy_of_free_electrons_eV": 2.56, "least_unscreened_plasma_energy_over_polarisations_eV": 2.38, "polarisation_of_plasmon_and_onset": "along c", "lowest_plasmon_eV": 16.1, "interband_onset_eV": null, "reflectance_percent": {"450 nm": 56, "550 nm": 59, "633 nm": 64, "650 nm": 64}, "permittivity_at_633_nm": {"ε1": -7.4, "ε2": 29}, "interband_ε2": {"0.5 eV": 66, "0.75 eV": 65, "1 eV": 58, "1.25 eV": 45, "1.5 eV": 34, "2 eV": 27, "3 eV": 17, "5 eV": 7.6}, "plasmonic_quality_−ε1/ε2_at_633_nm": 0.25, "colour_CIELAB": {"L*": 82, "a*": 2, "b*": 3, "C*": 4}, "sunlight_absorbed_by_an_opaque_piece_percent": 37, "daylight_through_a_10_nm_film_percent": 19, "width_of_hyperbolic_range_eV": 0.0, "absorption_of_a_small_sphere_in_water_um2_per_um3": {"400 to 700 nm": 13, "700 to 1350 nm": 3.5}, "mean_interband_ε2_from_800_to_2500_nm": 55}, "structure": {"cell": {"a": 5.494, "c": 5.075}, "sites": [["Zr", "2c", "1/3", "2/3", 0], ["Zr", "3g", 0.3168, 0, 0.5], ["Al", "1a", 0, 0, 0]], "relaxed_in": "r²SCAN", "starting_structure": "a calculated one from the Open Quantum Materials Database"}, "ground_state": {"method": "r²SCAN", "program": "dft", "energy_above_hull_meV_per_atom": 67, "magnetic_order": "none"}, "notes_on_the_results": {"notes": ["The free electrons' plasma energy is 2.56 eV (2.4 across c and 2.9 along c). The plasmon is given for light polarised along c, where the crystal conducts best. That polarisation's ε₁ first rises through zero at 0.28 eV, but with an ε₂ of 65 that is too damped to count as a plasmon. The lowest zero that is sharp, or has little loss, is the plasmon at 16.10 eV.", "Up to 8 eV, the mean ε₂ of the transitions between bands has local peaks of 73 at 0.6 eV and 4.9 at 7.5 eV. For light polarised along c, the ε₂ of the transitions between bands is already over 1 at 0.3 eV, the lowest energy that is looked at, so no onset is given. A clear window, in which it stays under 1 just above the plasmon, is looked for only where the plasmon lies under 5 eV.", "At 633 nm, depending on the polarisation, it reflects 62% across c and 68% along c, a contrast of 6 points.", "The absorption of a small sphere of it in water has no strong, clear peak between 0.5 and 5 eV, but rises to 69 μm² per μm³ by 5 eV. The sphere's plasmon needs ε₁ near −3.5 and a small ε₂.", "From 0.94 eV to 1.64 eV, ε₁ is negative for one polarisation and positive for another. But to count as hyperbolic it has to be larger in size than ε₂ in both, and no such range is 0.05 eV wide. Within that stretch it comes nearest at 1.00 eV, where ε is 14 + 56i across c and −4.6 + 64i along c.", "The remaining notes are on the crystal's structure and ground state.", "Another structure of this formula, one from Alexandria in space group Cmmm, lies 31 meV per atom below the crystal."]}, "run_times": {"this_property": ["r²SCAN single point with independent-particle optics (6 atoms, 576 k-points, 96 bands, k·p interpolation between the k-points): 87 s on 4 vCPUs (Intel Xeon)."]}}